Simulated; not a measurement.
{"formula": "Mg5Al2Sn", "space_group": "I4/mcm", "property": "relaxed structure and formation energy", "method": {"name": "r²SCAN", "program": "dft", "known_error": "On alloys and other crystals with few anions or none in our tests, it missed measured formation enthalpies by 0.05 eV per atom and volumes by 1.5% on average. Its competing phases and elements may have used any of our builds. Put on one zero, their energies agreed within 0.13 meV per atom in nine of ten, but about one magnetic run in fifty ended in another state."}, "notes": ["A learned potential took the relaxation's first steps, and DFT finished it. No distortion of lower symmetry was looked for, except any that an order of spins or orbitals brings, so the crystal may be unstable against one.", "The values with spin–orbit coupling rest on a further run, with no atom moved. All the others leave it out.", "The hull is built from a list of measured and predicted phases of these elements, in the same method. Most of those were relaxed by a learned potential and then loosely by DFT, which in a few left the potential's cell as it was.", "The states at the Fermi level are averaged over about 0.1 eV.", "A label such as Mg1 counts that element's sites, in the structure's order.", "The formation energy is relative to hcp Mg, fcc Al and grey Sn.", "Our list of phases has no other structure of this formula, so none was compared.", "r²SCAN puts grey tin, the reference for Sn, about 0.1 eV per atom too far below white tin, the metal (against the real difference in Mehl et al., arXiv:2010.07168). So a metal's formation energy can be about 0.1 eV too high for each Sn atom, as our fit to measured intermetallics also finds, with a wide scatter. That changes its energy above the hull only where elemental Sn is a competing phase."], "values": {"formation_energy_eV_per_atom": 0.015, "energy_above_hull_meV_per_atom": 124, "cohesive_energy_eV_per_atom": 2.36, "band_gap_eV": 0.0, "states_at_fermi_level_per_eV_per_atom": 0.45, "unenhanced_sommerfeld_coefficient_mJ_per_K2_per_mol_of_atoms": 1.05, "density_g_per_cm3": 2.78, "volume_Å3_per_atom": 21.99, "magnetic_order": "none", "formation_energy_with_spin_orbit_eV_per_atom": 0.015, "band_gap_with_spin_orbit_eV": 0.0, "states_at_fermi_level_with_spin_orbit_per_eV_per_atom": 0.45, "dimensions_of_bonding": 3, "is_polar": false, "nearest_neighbours_Å": {"Al–Al": 2.62, "Mg–Al": 2.78, "Mg–Sn": 3.02}, "neighbours": {"Mg1": "4 Al at 2.78 Å, 8 Mg at 3.36 Å and 2 Sn at 3.49 Å", "Mg2": "3 Al (1 at 2.93 and 2 at 2.94 Å), 2 Sn at 3.02 Å and 10 Mg at 3.28 to 3.76 Å", "Al": "1 Al at 2.62 Å and 8 Mg (2 at 2.78, 2 at 2.93 and 4 at 2.94 Å)", "Sn": "10 Mg (8 at 3.02 and 2 at 3.49 Å)"}, "lowest_mixture_of_other_formulas": [{"formula": "Mg3Al2", "space_group": "P4_132", "share_of_atoms": 0.625, "formation_energy_eV_per_atom": -0.018, "structure_is_from": "OQMD"}, {"formula": "Mg2Sn", "space_group": "Fm-3m", "share_of_atoms": 0.375, "formation_energy_eV_per_atom": -0.26, "structure_is_from": "the Materials Project"}], "energy_above_that_mixture_meV_per_atom": 124}, "structure": {"cell": {"a": 7.1, "c": 13.958}, "sites": [["Mg", "4c", 0, 0, 0], ["Mg", "16l", 0.1633, 0.6633, 0.1479], ["Al", "8h", 0.3698, 0.8698, 0], ["Sn", "4a", 0, 0, 0.25]], "relaxed_in": "r²SCAN", "before_relaxation": {"source": "a calculated one from the Alexandria database", "space_group": "I4/mcm", "cell": {"a": 7.293, "c": 13.467}, "sites": [["Mg", "4c", 0, 0, 0], ["Mg", "16l", 0.1619, 0.6619, 0.1487], ["Al", "8h", 0.3715, 0.8715, 0], ["Sn", "4a", 0, 0, 0.25]]}}, "notes_on_the_results": {"notes": ["No moments survive from a start with parallel spins."]}, "run_times": {"relaxation_and_ground_state": ["The learned potential PET-MAD, first guess at the structure, which DFT may not use (16 atoms): 15 s on 4 vCPUs (AMD EPYC).", "r²SCAN single point, 4 runs (16 atoms): from 15 s (5×5×5 k-mesh, light settings) to 34 s (5×5×5 k-mesh, spin-polarised, light settings) on 4 vCPUs (Intel Xeon), summing to 91 s.", "r²SCAN relaxation (16 atoms, 147 k-points, 7 steps): 10 s on 16 vCPUs (AMD EPYC).", "r²SCAN single point with band energies (16 atoms, 147 k-points, bands at 70 k-points): 8 s on 16 vCPUs (AMD EPYC).", "r²SCAN single point with density of states (16 atoms, 75 k-points, 600-point k-mesh for the density of states): 6 s on 16 vCPUs (AMD EPYC).", "r²SCAN+SOC single point with density of states (16 atoms, 75 k-points, 600-point k-mesh for the density of states): 14 s on 16 vCPUs (AMD EPYC).", "Together these used 17 vCPU-minutes."]}}